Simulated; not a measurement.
{"formula": "La3Fe2N6", "space_group": "I4/mmm", "property": "magnetic moments under pressure", "method": {"name": "r²SCAN, from cells of slightly less and more volume with the shape and atoms relaxed, at 0 K", "program": "dft", "known_error": "In our tests of r²SCAN on three strongly magnetic metals, the net moment's fall with pressure was within 12% of the measured one in two of them, but three times too small in YFe₂, and in 29 crystals whose d ln m/d ln V was 1 or more, another meta-GGA found no magnetic order in half, and typically differed by a factor of two in the rest."}, "notes": ["The remaining notes are on the crystal's structure and ground state.", "r²SCAN can give a metal moments that are too large, or that the real one lacks, and can choose the wrong order."], "caution": "Some of these results are doubtful; see the notes after them.", "values": {"log_moment_slope_with_log_volume": 0.96, "hydrostatic_bulk_modulus_GPa": 151}, "structure": {"cell": {"a": 3.852, "c": 19.948}, "sites": [["La", "2a", 0, 0, 0], ["La", "4e", 0, 0, 0.1786], ["Fe", "4e", 0, 0, 0.3969], ["N", "4e", 0, 0, 0.3058], ["N", "8g", 0, 0.5, 0.0874]], "relaxed_in": "r²SCAN", "starting_structure": "a calculated one from the Open Quantum Materials Database"}, "ground_state": {"method": "r²SCAN", "program": "dft", "energy_above_hull_meV_per_atom": 109, "magnetic_order": "antiferromagnetic"}, "notes_on_the_results": {"notes": ["With 2% less and more volume (steps of 0.02 in ln V), and the shape and atoms relaxed, in the same magnetic order, the pressure changes by +3.17 and −2.88 GPa, which is a bulk modulus of 151 GPa. Each 1% of volume changes a by 0.33% and c by 0.34%.", "The integral of the spin density's size, which is 0.58 μB per atom, changes by −1.97% when squeezed and by +1.88% when stretched, so d ln m/d ln V is 0.96.", "Its elastic constants didn't settle whether the structure is mechanically stable, and these results are for it with its symmetry kept.", "The remaining notes are on the crystal's structure and ground state.", "In its magnetic order, a distortion strains the crystal by up to 0.8% and shifts atoms by up to 0.02 Å, which is averaged out in the structure that is given."]}, "run_times": {"this_property": ["r²SCAN relaxation in a fixed cell, 9 runs (22 atoms, 360 k-points, spin-polarised): from 66 s (2 steps) to 3.4 min (6 steps) on 16 vCPUs, summing to 19 min."]}}